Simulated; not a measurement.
{"formula": "Sr4Pt2Ga3", "space_group": "C2/m", "property": "relaxed structure and formation energy", "method": {"name": "r²SCAN", "program": "our DFT code", "known_error": "On alloys and other crystals with few anions or none in our tests, it missed measured formation enthalpies by 0.05 eV per atom and volumes by 1.5% on average. Its competing phases and elements may have used any of our builds. Put on one zero, their energies agreed within 0.13 meV per atom in nine of ten, but about one magnetic run in fifty ended in another state."}, "notes": ["A learned potential took the relaxation's first steps, and DFT finished it. No distortion of lower symmetry was looked for, except any that an order of spins or orbitals brings, so the crystal may be unstable against one.", "The values with spin–orbit coupling rest on a further run, with no atom moved. All the others leave it out. In our tests on six compounds, our DFT code and VASP differed by 0.01 eV per atom on average in the coupling's effect on the formation energy.", "The hull is built from a list of measured and predicted phases of these elements, in the same method. Most of those were relaxed by a learned potential and then loosely by DFT, which in a few left the potential's cell as it was.", "In our tests the cohesive energies of 22 transition metals missed by 0.4 eV per atom on average, and a compound carries its elements' errors in proportion.", "The states at the Fermi level are averaged over about 0.1 eV.", "A label such as Sr1 counts that element's sites, in the structure's order.", "The formation energy is relative to fcc Sr (ferromagnetic in r²SCAN, unlike the real metal; the moments lower that metal by about 8 meV per Sr atom), fcc Pt and α-Ga.", "Our list of phases has no other structure of this formula, so none was compared."], "values": {"formation_energy_eV_per_atom": -0.666, "energy_above_hull_meV_per_atom": 89, "cohesive_energy_eV_per_atom": 3.67, "band_gap_eV": 0.0, "states_at_fermi_level_per_eV_per_atom": 0.38, "unenhanced_sommerfeld_coefficient_mJ_per_K2_per_mol_of_atoms": 0.9, "density_g_per_cm3": 6.47, "volume_Å3_per_atom": 27.1, "magnetic_order": "none", "formation_energy_with_spin_orbit_eV_per_atom": -0.652, "band_gap_with_spin_orbit_eV": 0.0, "states_at_fermi_level_with_spin_orbit_per_eV_per_atom": 0.39, "dimensions_of_bonding": 3, "is_polar": false, "nearest_neighbours_Å": {"Pt–Ga": 2.57, "Sr–Pt": 3.1}, "neighbours": {"Sr1": "3 Pt (2 at 3.21 and 1 at 3.45 Å), 4 Ga (1 at 3.34, 2 at 3.40 and 1 at 3.68 Å) and 7 Sr at 3.70 to 4.10 Å", "Sr2": "2 Pt at 3.10 and 3.31 Å, 6 Ga (2 at 3.37, 2 at 3.42 and 2 at 3.45 Å) and 4 Sr (1 at 3.55, 1 at 3.75 and 2 at 3.93 Å)", "Pt": "4 Ga (2 at 2.57 and 2 at 2.64 Å), 5 Sr at 3.10 to 3.45 Å and 1 Pt at 3.33 Å", "Ga1": "4 Pt at 2.64 Å, 2 Ga at 2.87 Å and 6 Sr (4 at 3.42 and 2 at 3.68 Å)", "Ga2": "2 Pt at 2.57 Å (106° apart), 1 Ga at 2.87 Å and 7 Sr at 3.34 to 3.45 Å"}, "lowest_mixture_of_other_formulas": [{"formula": "Sr3Pt2Ga2", "space_group": "Pbcm", "share_of_atoms": 0.778, "formation_energy_eV_per_atom": -0.828, "structure_is_by_analogy": true}, {"formula": "Sr8Ga7", "space_group": "P2_13", "share_of_atoms": 0.185, "formation_energy_eV_per_atom": -0.481, "structure_is_from": "the Materials Project"}, {"formula": "SrGa2", "space_group": "P6/mmm", "share_of_atoms": 0.037, "formation_energy_eV_per_atom": -0.602, "structure_is_from": "the Materials Project"}], "energy_above_that_mixture_meV_per_atom": 89}, "structure": {"cell": {"a": 16.712, "b": 4.099, "c": 7.511, "beta": 108.54}, "sites": [["Sr", "4i", 0.2321, 0, 0.1893], ["Sr", "4i", 0.4236, 0, 0.6185], ["Pt", "4i", 0.4094, 0, 0.0488], ["Ga", "2a", 0, 0, 0], ["Ga", "4i", 0.0991, 0, 0.7511]], "relaxed_in": "r²SCAN", "before_relaxation": {"source": "a calculated one from the Alexandria database", "space_group": "C2/m", "cell": {"a": 16.792, "b": 4.149, "c": 7.547, "beta": 108.64}, "sites": [["Sr", "4i", 0.2313, 0, 0.1891], ["Sr", "4i", 0.424, 0, 0.6221], ["Pt", "4i", 0.4088, 0, 0.0499], ["Ga", "2a", 0, 0, 0], ["Ga", "4i", 0.1001, 0, 0.7478]]}}, "notes_on_the_results": {"notes": ["No moments survive from a start with parallel spins."]}, "run_times": {"relaxation_and_ground_state": ["The learned potential PET-MAD, first guess at the structure, which DFT may not use (9 atoms): 13 s on 4 vCPUs (AMD EPYC).", "Our DFT code, r²SCAN single point, 2 runs (9 atoms): 15 s (160 k-points, light settings) and 21 s (36 k-points, spin-polarised) on 4 vCPUs (AMD EPYC).", "Our DFT code, r²SCAN single point, 2 runs (9 atoms): 9 s (432 k-points) and 10 s (160 k-points, spin-polarised, light settings) on 16 vCPUs (AMD EPYC).", "Our DFT code, r²SCAN relaxation (9 atoms, 160 k-points, 6 steps): 14 s on 16 vCPUs (AMD EPYC).", "Our DFT code, r²SCAN single point with band energies (9 atoms, 200 k-points, bands at 282 k-points): 14 s on 16 vCPUs (AMD EPYC).", "Our DFT code, r²SCAN single point with density of states (9 atoms, 80 k-points, 640-point k-mesh for the density of states): 12 s on 16 vCPUs (AMD EPYC).", "Our DFT code, r²SCAN+SOC single point with density of states (9 atoms, 80 k-points, 640-point k-mesh for the density of states): 38 s on 16 vCPUs (AMD EPYC).", "Together these used 29 vCPU-minutes."]}}